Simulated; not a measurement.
{"formula": "La3Ni2B2N3", "space_group": "I4/mmm", "property": "relaxed structure and formation energy", "method": {"name": "r²SCAN", "program": "dft", "known_error": "On compounds other than oxides and halides in our tests, it missed measured formation enthalpies by 0.06 eV per atom and volumes by 1.6% on average. Its competing phases and elements may have used any of our builds. Put on one zero, their energies agreed within 0.13 meV per atom in nine of ten, but about one magnetic run in fifty ended in another state."}, "notes": ["A learned potential took the relaxation's first steps, and DFT finished it. No distortion of lower symmetry was looked for, except any that an order of spins or orbitals brings, so the crystal may be unstable against one.", "The hull is built from a list of measured and predicted phases of these elements, in the same method. Most of those were relaxed by a learned potential and then loosely by DFT, which in a few left the potential's cell as it was.", "In our tests the cohesive energies of 22 transition metals missed by 0.4 eV per atom on average, and a compound carries its elements' errors in proportion.", "The states at the Fermi level are averaged over about 0.1 eV.", "A label such as La1 counts that element's sites, in the structure's order.", "Our list of phases has no other structure of this formula, so none was compared."], "values": {"formation_energy_eV_per_atom": -1.145, "energy_above_hull_meV_per_atom": 14, "cohesive_energy_eV_per_atom": 5.93, "band_gap_eV": 0.0, "states_at_fermi_level_per_eV_per_atom": 0.35, "unenhanced_sommerfeld_coefficient_mJ_per_K2_per_mol_of_atoms": 0.82, "density_g_per_cm3": 7.06, "volume_Å3_per_atom": 14.06, "magnetic_order": "none", "list_of_orders": [{"order": "parallel spins", "energy_meV_per_magnetic_atom": -1.1}, {"order": "no moments", "energy_meV_per_magnetic_atom": 0}], "dimensions_of_bonding": 3, "is_polar": false, "nearest_neighbours_Å": {"B–N": 1.45, "Ni–B": 2.12, "La–N": 2.54}, "neighbours": {"La1": "6 N (2 at 2.54 and 4 at 2.66 Å) and 12 La (8 at 3.72 and 4 at 3.76 Å) [LaN₆ octahedron]", "La2": "5 N (1 at 2.60 and 4 at 2.66 Å), 5 B (4 at 3.00 and 1 at 3.35 Å), 4 Ni at 3.02 Å and 8 La (4 at 3.72 and 4 at 3.76 Å)", "Ni": "4 B at 2.12 Å, 4 Ni at 2.66 Å and 4 La at 3.02 Å [NiB₄ tetrahedron, angles 102 to 125°]", "B": "1 N at 1.45 Å and 4 Ni at 2.12 Å", "N1": "6 La (2 at 2.60 and 4 at 2.66 Å)", "N2": "1 B at 1.45 Å and 5 La (1 at 2.54 and 4 at 2.66 Å)"}, "lowest_mixture_of_other_formulas": [{"formula": "La4B2N5", "space_group": "C2/m", "share_of_atoms": 0.367, "formation_energy_eV_per_atom": -1.528, "structure_is_from": "the Materials Project"}, {"formula": "LaNi3B", "space_group": "Imma", "share_of_atoms": 0.333, "formation_energy_eV_per_atom": -0.433, "structure_is_from": "the Materials Project"}, {"formula": "La3B2N4", "space_group": "Immm", "share_of_atoms": 0.3, "formation_energy_eV_per_atom": -1.514, "structure_is_from": "the Materials Project"}], "energy_above_that_mixture_meV_per_atom": 14}, "measured": ["Measured at an unlisted temperature: a = 3.729 Å and c = 20.562 Å (Blaschkowski and Meyer, Zeitschrift für anorganische und allgemeine Chemie 629, 129, 2003; COD 1535288). The relaxed volume is 1.6% smaller. In the measured cell, the relaxed fractional coordinates put every atom within 0.15 Å of its measured place.", "The measured Debye temperature is 303 K, from the low-temperature heat capacity, on a polycrystal (Michor et al., Physical Review B, 1996).", "The measured superconducting critical temperature is 12 K, the lower end of 12–13 K (Cava et al., Nature, 1994).", "The measured Sommerfeld coefficient is about 26 mJ/K² per mole of formula units, with some nitrogen vacancies, from the low-temperature heat capacity, on a polycrystal (Ali, thesis, 2011).", "Measured: Sommerfeld coefficient 2.6 mJ/(K² mol of atoms) (roughly, with some nitrogen vacancies, from the low-temperature heat capacity, on a polycrystal).", "Measured: band gap 0 eV (a metal, no gap).", "Measured: density 6.942 g/cm³ (tetragonal, calculated from X-ray cell).", "Measured: volume 14.30 Å³/atom (diffraction).", "Measured: volume 14.38 Å³/atom (diffraction)."], "structure": {"cell": {"a": 3.761, "c": 19.882}, "sites": [["La", "2a", 0, 0, 0], ["La", "4e", 0, 0, 0.3691], ["Ni", "4d", 0, 0.5, 0.25], ["B", "4e", 0, 0, 0.2006], ["N", "2b", 0, 0, 0.5], ["N", "4e", 0, 0, 0.1279]], "relaxed_in": "r²SCAN", "before_relaxation": {"source": "a measured one from the Crystallography Open Database", "space_group": "I4/mmm", "cell": {"a": 3.729, "c": 20.562}, "sites": [["La", "2a", 0, 0, 0], ["La", "4e", 0, 0, 0.3705], ["Ni", "4d", 0, 0.5, 0.25], ["B", "4e", 0, 0, 0.1937], ["N", "2b", 0, 0, 0.5], ["N", "4e", 0, 0, 0.1242]]}}, "notes_on_the_results": {"notes": ["Through its 6 N, La1 shares edges with 12 La, and corners with 4 La (La–N–La 180°). Through its 5 N, La2 shares edges with 8 La, and corners with 5 La (La–N–La 177 to 180°). That count leaves out Ni and B.", "The formation energy is relative to double hcp La, ferromagnetic fcc Ni, α-rhombohedral B and N₂ molecules.", "The relaxed crystal is itself among the listed phases, one from the Materials Project, and the Materials Project or the COD lists a sample in its space group.", "This is the lowest state found from seven collinear starts. The list's distances and energies, per Ni, are from rougher runs with fewer k-points, on the structure relaxed from parallel spins. With the two compared states relaxed and with the full k-points, the lowest of them loses its moments."]}, "run_times": {"relaxation_and_ground_state": ["r²SCAN single point, 9 runs: from 8 s (10 atoms, 256 k-points, light settings) to 36 s (10 atoms, 256 k-points, spin-polarised, light settings) on 4 vCPUs, summing to 2.5 min.", "r²SCAN single point, 4 runs (spin-polarised): from 7 s (20 atoms, 128 k-points, light settings) to 34 s (20 atoms, 196 k-points, light settings) on 16 vCPUs, summing to 65 s.", "r²SCAN relaxation, 2 runs (10 atoms, 288 k-points, spin-polarised): 14 s (6 steps) and 16 s (7 steps) on 16 vCPUs (AMD EPYC).", "r²SCAN single point with band energies (10 atoms, 324 k-points, bands at 157 k-points): 11 s on 16 vCPUs (AMD EPYC).", "Together these used 38 vCPU-minutes."]}}